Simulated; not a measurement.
{"formula": "AgScSe2", "space_group": "P-3m1", "property": "point defect", "of": {"defect": "interstitial Sc"}, "method": {"name": "HSE06 supercell at one k-point, with the atoms held where r²SCAN left them after a search in PBEsol, and corrected for its size", "program": "VASP 6.6.1, with our DFT code for the band gap and the permittivities, and pydefect 0.10.1 for the correction"}, "notes": ["Charges from +3 to +1 were calculated, in a supercell of 48 atoms whose images lie 10.2 Å apart. There, at one mean-value k-point, away from Γ, VASP relaxed ten defect structures with PBEsol, and then, with r²SCAN, the best at each charge that the defect held. A relaxation stops, often at its first step in the second functional, once it is predicted to gain under 4 meV more in the first or 8 meV in the second, and that gain is counted. One that runs out of steps may have up to 50 meV left. The size correction (after Kumagai and Oba) uses a static permittivity of 16 to 27 by axis.", "VASP then ran HSE06 on four of the defect's structures and on the perfect cell, with the atoms held. Those are the states that were stable in r²SCAN or might become so, with any other spin that lay lowest in PBEsol but that neither of the two could hold, and the hybrid hasn't tested any other charge. The valence-band top is the perfect cell's highest level, moved by r²SCAN's step from its k-point to the true top, and the gap of 1.5 eV is HSE06's by our DFT code.", "Where Sc has a partly filled d or f shell, its levels are less sure, since its structures and spins come from semilocal functionals, and a hybrid too can misplace such a shell.", "Each charge's spin was chosen at a k-point that splits degenerate levels, and in PBEsol unless another came close there, so a higher one may be the true one. Only its likeliest places were calculated, so a lower one may have been missed. Only the nearest neighbours are listed, so longer bonds may be left out.", "The remaining notes are on the crystal's structure and ground state.", "r²SCAN puts Cu's and Ag's filled d levels too high, so such a compound's gap is typically 0.6 to 1.1 eV too narrow, and can close."], "caution": "Some of these results are doubtful; see the notes after them.", "values": {"host_band_gap_eV": 1.52}, "structure": {"cell": {"a": 3.896, "c": 6.627}, "sites": [["Ag", "1a", 0, 0, 0], ["Sc", "1b", 0, 0, 0.5], ["Se", "2d", "1/3", "2/3", 0.2683]], "relaxed_in": "r²SCAN", "starting_structure": "a calculated one from the Materials Project"}, "ground_state": {"method": "r²SCAN", "program": "our DFT code", "energy_above_hull_meV_per_atom": 0, "magnetic_order": "none"}, "notes_on_the_results": {"notes": ["A carrier is widely spread in the hybrid. In so small a cell its exchange with itself and the size correction then make its level too deep, so that isn't settled.", "As the Fermi level rises through the gap, the defect's charge seems to go from +3 to +1, then 0. (+3/+1) isn't settled, and came out 1.36 eV above the valence-band top and 0.16 eV below the conduction-band bottom. It takes more than one electron at once, but there the charge +2 lies 0.02 eV higher by a hydrogen-like estimate, so near that a negative U isn't shown. (+1/0) isn't settled: at a charge of 0, a further electron may well be held like the one before it, but this method can't show by how much. It isn't known whether the defect can turn negative.", "Counting from the valence-band top, the study from r²SCAN's energies, in the same gap, has (+3/+2) shallow, about 0.14 eV from the conduction-band bottom by a hydrogen-like model; (+2/+1) shallow, about 0.062 eV from the conduction-band bottom by a hydrogen-like model; (+1/0) shallow, about 0.016 eV from the conduction-band bottom by a hydrogen-like model.", "At a charge of +3, it has 4 Se at 2.52 Å, and 3 Ag atoms have moved 2.1 to 2.2 Å away from it. At a charge of +1, with two unpaired electrons and 53% of the atoms' spin on three Sc, it has 4 Se at 2.50 to 2.56 Å and 1 Ag at 3.02 Å, and 3 Ag atoms have moved 0.7 Å away from it.", "At a charge of +1 a carrier has a wide orbital, which in so small a cell gains up to 0.13 eV too much by exchange with itself, so it may be bound that much less."], "on_the_method": {"known_error": "This sort of defect wasn't checked systematically, but donors' levels deeper than 0.1 eV were 0.3 eV from measured ones on average, and anion vacancies' 0.5 eV."}}, "run_times": {"this_property": ["Our DFT code, r²SCAN single point (4 atoms, 144 k-points): 5 s on 4 vCPUs (AMD EPYC).", "Our DFT code, HSE06 single point with band energies (4 atoms, 196 k-points, bands at 3 k-points): 34 s on 16 vCPUs (AMD EPYC).", "Our DFT code, r²SCAN single point with band energies (4 atoms, 243 k-points, bands at 4 k-points): 5 s on 4 vCPUs (AMD EPYC).", "Our DFT code, r²SCAN DFPT Γ-point phonons, permittivity and Born charges with their ground state (4 atoms, 196 k-points, 405-point k-mesh for the density and further k-points of its own for the field's response): 72 s on 4 vCPUs (AMD EPYC).", "pydefect, finite-size charge corrections, 18 runs: 2 to 3 s each on 4 vCPUs (AMD EPYC), summing to 47 s.", "Its runs, timed or not, include those on the perfect crystal, and the semilocal search for the defect's structures."]}}